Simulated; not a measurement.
{"property": "formation energy and charge levels of a defect in a 2D semiconductor or insulator", "host": "monolayer HfS₂ (1T)", "formula": "HfS2", "defect": "an interstitial of C inside the layer", "symbol": "C_i", "series": ["Interstitials in monolayer HfS₂, with what is put in changing", "Monolayers with C as an interstitial, with the host changing"], "method": "Plane-wave PAW DFT in our DFT code, on a free-standing monolayer that repeats only in its plane, with no symmetry and no vibrations. r²SCAN+rVV10 made 98 rough relaxations in a cell of 36 sites at one k-point, from different sites, remade bonds, random moves and net spins, and from the lowest neutral shapes among 120 relaxations in the learned potential PET-MAD and in another. r²SCAN+rVV10 relaxed the lowest few at each charge in the main cell of 108 sites at Γ, and HSE06, which has no dispersion here, relaxed the lowest few of those, and each charge's shape at the next. r²SCAN+rVV10 also tried HSE06's lowest. rev-vdW-DF2 relaxed only r²SCAN+rVV10's lowest, or failing that HSE06's. Each of these three functionals has its own lattice, which is held. Forces were brought under 0.025 eV/Å. The charges from −2 to +2 were tried. The screened hybrid is a single point on HSE06's structure. It is r²SCAN with a share of exact exchange that follows the sheet's calculated screening, from 10% at short range to 100% at long range. Spin–orbit coupling is only in the values that name it, which are single points with any moment along the normal. Each listed charge's lowest state in the main cell was tested by our DFT code's search for lower electronic states. A charged cell is corrected to a lone defect by our own form of the dielectric-slab correction (after Komsa and others, Phys. Rev. X 4, 031044), with r²SCAN+rVV10's static polarisabilities and the far atoms' potentials. The large cell has 192 sites.", "lab_check_and_known_error": "This kind missed its lab check for levels, sites and ionisation energies, and passed it for the type of doping. The levels were measured by tunnelling in Mo and W dichalcogenides on substrates, while these sheets are free, and are themselves uncertain by 0.1 to 0.35 eV. With spin–orbit shifts added, HSE06's one-electron levels missed 21 measured depths by 0.30 eV on average (14% of the gap, against a mark of 10%), mostly by being shallower, and ordered 87% of clearly different pairs rightly. Its charge transition levels missed 12 by 0.29 eV (15%), the screened hybrid's by 0.27 (14%), and both ordered only 55% rightly. HSE06 had the measured type of doping in 24 of 26 cases, and the site, shape or spin in 10 of 14, some of them measured on thicker crystals, and two hosts' ionisation energies missed by 3% on average. Before doubtful measurements were set aside those were 25 of 29, 10 of 15 and, for three hosts, 6%. No formation energy was checked against a measurement. In r²SCAN+rVV10, and mostly in Mo and W dichalcogenides, a cell about twice as large moved formation energies and levels by 0.02 eV on average (under 1% of the mean energy or gap), though a shallow carrier's can move by 0.2. In that functional VASP repeated 49 formation energies to 0.02 eV on average (0.7% of their mean size), and 99 levels to under 0.01 eV (0.3% of the gap). In 59 cases from across this kind, a search with three times the starts found an HSE06 state that was over 0.1 eV lower (4% of a typical gap) at 10 of 195 charges, by up to 0.85 eV, though at none in a Mo or W dichalcogenide.", "definitions": "A defect counts as named while its guests stay near their sites and no other atom leaves its own by most of a bond. Other defects of the same atoms, such as swaps, weren't searched in full. Charge transition levels are thermodynamic, between the lowest shapes and spins found at each charge, and include the weakly screened energy of charging a sheet in vacuum. Of the band gaps, only the screened hybrid's and G₀W₀'s have that energy too, so a level just beyond another method's edge (a negative depth) can be inside a free sheet's gap. The screened hybrid's depths can be a few tenths of an eV too large, as its gap is mostly wider than G₀W₀'s and lacks spin–orbit coupling. A substrate or a dielectric would narrow the gap, and make donors and acceptors shallower. A carrier spreads over the cell if its mean weight on the outer half of the atoms is over 60% of that on all. A charge that is only such a carrier isn't counted, and a method that doesn't hold a charge has no value for its levels. A defect that is positive at mid-gap acts as a donor, and one that is negative as an acceptor, while a neutral one may still be a deep trap. There two charges are given where a level lies within 0.1 eV, and a neutral defect's spread carrier counts as given up. The screening length is 2π times the in-plane polarisability. One-electron levels are Kohn–Sham eigenvalues above that method's valence band, aligned by the far atoms with no charge correction. They're among the ten bands on either side of the last filled one, less those that spread over the cell. Without spin or spin–orbit coupling each holds two electrons. HSE06's solid reservoirs have r²SCAN+rVV10's cells, which are scaled to its own minimum unless they hold layers, chains or molecules. In a limit that is rich in one of the host's elements, the monolayer sets the other's, and no further compound is considered. A method in which the monolayer is unstable against its elements has no such limits. Heights count from the bent sheet, and nearest atoms are in Å from the defect's middle, with z along the normal. Moments are Hirshfeld's. A small v is a vacancy.", "notes": ["In HSE06 and r²SCAN+rVV10 neutral C_i is metastable, since the same atoms are lower as another defect, which is described at the end. No barrier between them was calculated, and no other neutral value is of that form.", "C_i(+2) is counted, in r²SCAN+rVV10 and the runs that start from it, with another shape. There: One C lies 1.10 Å from the sheet's middle plane, bridging two atoms, with 2 S at 1.71 Å and 1 Hf at 2.14 Å. Of the host's atoms, these have drawn apart: Hf–S from 2.54 to 3.00 Å, Hf–S from 2.54 to 3.02 Å, Hf–S from 2.54 to 3.25 Å and Hf–S from 2.54 to 3.29 Å. The sheet bends by 0.4 Å across the cell.", "At the charge -2 the atoms ended in HSE06 as another defect than when neutral, or didn't settle, so the levels and the stable charges leave it out."], "host_values": {"lattice_constants_Å": {"HSE06": [3.649], "r²SCAN+rVV10": [3.633], "rev-vdW-DF2": [3.629]}, "bonds_in_HSE06_Å": {"Hf–S": [2.55]}, "band_gap_eV": {"HSE06": 2.18, "screened hybrid": 3.05, "r²SCAN+rVV10": 1.63, "rev-vdW-DF2": 1.22, "r²SCAN+rVV10 with spin–orbit coupling": 1.56, "G₀W₀ from r²SCAN, on HSE06's structure": 3.04}, "valence_band_from_the_vacuum_eV": {"HSE06": -7.06, "screened hybrid": -7.5, "r²SCAN+rVV10": -6.71, "rev-vdW-DF2": -6.52, "r²SCAN+rVV10 with spin–orbit coupling": -6.64}, "static_screening_length_in_r²SCAN+rVV10_Å": 101.8, "carriers_trapped_by_the_perfect_sheet": {"about": "In the same cells and methods, the sheet with no defect was searched for a pair of holes or of electrons that traps itself, from joined atoms and broken bonds, and in HSE06 for a single carrier, from a few distortions. A positive depth means that they are lower trapped than in the band, and a negative one that the state is metastable. No barrier to trapping was calculated, and none of this was checked against a measurement.", "states": [{"carriers": "two holes", "structure_in_HSE06": "Of the host's atoms, these have drawn together: S–S from 3.65 to 2.09 Å. Of the host's atoms, these have drawn apart: Hf–S from 2.55 to 3.66 Å (×2). The sheet bends by 0.2 Å across the cell.", "transition": "(+2/0)", "above_the_valence_band_eV": {"HSE06": -0.27, "screened hybrid": 0.06, "r²SCAN+rVV10": -0.7}}]}, "formation_energy_eV_per_formula_unit": {"HSE06": -5.32, "r²SCAN+rVV10": -5.21, "rev-vdW-DF2": -4.72}}, "formation_energy_when_neutral_eV": {"caution": "Some of these results are doubtful; see the notes after them.", "from graphite": {"HSE06": 4.19, "r²SCAN+rVV10": 4.19, "rev-vdW-DF2": 3.9, "r²SCAN+rVV10 in the large cell": 4.21}, "notes_on_the_results": {"caution": ["At the charge 0 the same atoms were 0.2 eV lower as another defect, in HSE06, which isn't counted."]}}, "energy_released_as_the_free_neutral_atom_joins_the_sheet_eV": {"HSE06": 3.5, "r²SCAN+rVV10": 3.52, "rev-vdW-DF2": 3.91, "r²SCAN+rVV10 in the large cell": 3.5}, "charge_with_the_Fermi_level_at_mid_gap": {"HSE06": "0", "screened hybrid": "0", "r²SCAN+rVV10": "0", "rev-vdW-DF2": "0"}, "charges_stable_within_the_gap": {"HSE06": [2, 0], "screened hybrid": [2, 0, -1]}, "charge_transition_levels": [{"transition": "(+2/+1)", "caution": "Some of these results are doubtful; see the notes after them.", "from_the_vacuum_eV": {"HSE06": -6.21, "screened hybrid": -6.33, "r²SCAN+rVV10": -6.24, "rev-vdW-DF2": -6.24, "r²SCAN+rVV10 with spin–orbit coupling": -6.23, "r²SCAN+rVV10 in the large cell": -6.24}, "above_the_valence_band_eV": {"HSE06": 0.85, "screened hybrid": 1.17, "r²SCAN+rVV10": 0.47, "rev-vdW-DF2": 0.28, "r²SCAN+rVV10 with spin–orbit coupling": 0.41, "r²SCAN+rVV10 in the large cell": 0.47}, "below_the_conduction_band_eV": {"HSE06": 1.34, "screened hybrid": 1.89, "r²SCAN+rVV10": 1.16, "rev-vdW-DF2": 0.95, "r²SCAN+rVV10 with spin–orbit coupling": 1.16, "r²SCAN+rVV10 in the large cell": 1.15}, "notes_on_the_results": {"caution": ["At the charge +2, r²SCAN+rVV10 has another shape or spin than HSE06, and rev-vdW-DF2 starts from that. At the charge +1 the same atoms were 0.4 eV lower as another defect, in r²SCAN+rVV10's rough search, which isn't counted. In HSE06 the charge +1 is never the lowest (negative U)."]}}, {"transition": "(+1/0)", "caution": "Some of these results are doubtful; see the notes after them.", "from_the_vacuum_eV": {"HSE06": -6.28, "screened hybrid": -6.33, "r²SCAN+rVV10": -6.26, "rev-vdW-DF2": -6.26, "r²SCAN+rVV10 with spin–orbit coupling": -6.26, "r²SCAN+rVV10 in the large cell": -6.29}, "above_the_valence_band_eV": {"HSE06": 0.78, "screened hybrid": 1.16, "r²SCAN+rVV10": 0.45, "rev-vdW-DF2": 0.25, "r²SCAN+rVV10 with spin–orbit coupling": 0.38, "r²SCAN+rVV10 in the large cell": 0.42}, "below_the_conduction_band_eV": {"HSE06": 1.4, "screened hybrid": 1.89, "r²SCAN+rVV10": 1.17, "rev-vdW-DF2": 0.97, "r²SCAN+rVV10 with spin–orbit coupling": 1.18, "r²SCAN+rVV10 in the large cell": 1.2}, "notes_on_the_results": {"caution": ["At the charge +1 the same atoms were 0.4 eV lower as another defect, in r²SCAN+rVV10's rough search, which isn't counted. At the charge 0 the same atoms were 0.2 eV lower as another defect, in HSE06, which isn't counted. In HSE06 the charge +1 is never the lowest (negative U)."]}}, {"transition": "(0/-1)", "caution": "Some of these results are doubtful; see the notes after them.", "from_the_vacuum_eV": {"HSE06": -4.53, "screened hybrid": -4.64, "r²SCAN+rVV10": -4.67, "rev-vdW-DF2": -4.76, "r²SCAN+rVV10 with spin–orbit coupling": -4.66, "r²SCAN+rVV10 in the large cell": -4.64}, "above_the_valence_band_eV": {"HSE06": 2.53, "screened hybrid": 2.85, "r²SCAN+rVV10": 2.04, "rev-vdW-DF2": 1.76, "r²SCAN+rVV10 with spin–orbit coupling": 1.98, "r²SCAN+rVV10 in the large cell": 2.07}, "below_the_conduction_band_eV": {"HSE06": -0.35, "screened hybrid": 0.2, "r²SCAN+rVV10": -0.41, "rev-vdW-DF2": -0.53, "r²SCAN+rVV10 with spin–orbit coupling": -0.41, "r²SCAN+rVV10 in the large cell": -0.44}, "notes_on_the_results": {"caution": ["At the charge -1 the carrier is lower when spread over the cell in HSE06 and r²SCAN+rVV10, where a higher state that holds it is counted. At the charge 0 the same atoms were 0.2 eV lower as another defect, in HSE06, which isn't counted. At the charge -1 the same atoms were 1.6 eV lower as another defect, in HSE06, which isn't counted."]}}, {"transition": "(+2/0)", "caution": "Some of these results are doubtful; see the notes after them.", "from_the_vacuum_eV": {"HSE06": -6.24, "screened hybrid": -6.33, "r²SCAN+rVV10": -6.25, "rev-vdW-DF2": -6.25, "r²SCAN+rVV10 with spin–orbit coupling": -6.25, "r²SCAN+rVV10 in the large cell": -6.26}, "above_the_valence_band_eV": {"HSE06": 0.81, "screened hybrid": 1.16, "r²SCAN+rVV10": 0.46, "rev-vdW-DF2": 0.27, "r²SCAN+rVV10 with spin–orbit coupling": 0.39, "r²SCAN+rVV10 in the large cell": 0.45}, "below_the_conduction_band_eV": {"HSE06": 1.37, "screened hybrid": 1.89, "r²SCAN+rVV10": 1.16, "rev-vdW-DF2": 0.96, "r²SCAN+rVV10 with spin–orbit coupling": 1.17, "r²SCAN+rVV10 in the large cell": 1.18}, "notes_on_the_results": {"caution": ["At the charge +2, r²SCAN+rVV10 has another shape or spin than HSE06, and rev-vdW-DF2 starts from that. At the charge 0 the same atoms were 0.2 eV lower as another defect, in HSE06, which isn't counted."]}}], "agreement_of_the_methods": "HSE06, r²SCAN+rVV10 and rev-vdW-DF2 agree on the sign of the formation energy from the elements, and span 0.29 eV, or 7% of the largest. HSE06, screened hybrid, r²SCAN+rVV10 and rev-vdW-DF2 agree on its charge at mid-gap. From the vacuum, the 4 functionals' (+2/+1) levels span 0.12 eV, or 5% of HSE06's gap. From the vacuum, the 4 functionals' (+1/0) levels span 0.07 eV, or 3% of HSE06's gap. From the vacuum, the 4 functionals' (0/-1) levels span 0.23 eV, or 11% of HSE06's gap. From the vacuum, the 4 functionals' (+2/0) levels span 0.09 eV, or 4% of HSE06's gap.", "states": [{"charge": 2, "method": "HSE06", "net_spin_μB": 0, "structure": "One Hf lies 1.10 Å along the normal and 0.22 Å sideways from a site of Hf, with 1 C at 2.11 Å, 6 S at 2.44 (×2), 2.47, 2.66 and 3.23 (×2) Å and 6 Hf at 3.71 (×2), 3.90 (×2) and 4.05 (×2) Å. One C lies 0.97 Å along the normal and 0.16 Å sideways from a site of Hf, with 3 S at 1.81 (×2) and 1.85 Å and 1 Hf at 2.11 Å. Around a taken site of Hf, S–S has closed from 3.65 to 3.06 Å (×2) and S–S has closed from 3.65 to 3.12 Å. The sheet bends by 0.3 Å across the cell.", "Bader_charges_e": ["Hf +2.19", "C -0.56"], "one_electron_levels_in_the_gap_eV": {"HSE06": ["0.10: filled, 68% on S, 17% on C, 15% on Hf"], "r²SCAN+rVV10 with spin–orbit coupling": ["1.42 (×2): empty"]}, "charge_correction_eV": 1.93, "nearest_atoms": ["Hf 0.17 0.09 1.41", "C -0.17 -0.09 -0.67", "S -0.04 -1.83 -1.18", "S -1.61 0.88 -1.18", "S 1.43 0.83 -0.82", "S -0.08 2.44 2.02", "S 2.08 -1.29 2.02", "S -1.94 -1.12 1.83", "Hf -3.72 -0.04 0.25", "Hf -1.90 -3.20 0.25", "Hf 3.72 -0.11 0.37", "Hf 1.76 3.27 0.37", "Hf 1.86 -3.22 0.26", "Hf -1.86 3.22 0.26"], "next_states_found": [{"higher_by_eV": {"HSE06": 0.03}, "net_spin_μB": 0, "structure": "One C lies 1.10 Å from the sheet's middle plane, bridging two atoms, with 2 S at 1.71 Å and 1 Hf at 2.15 Å. Of the host's atoms, these have drawn apart: Hf–S from 2.55 to 3.05 Å (×2) and Hf–S from 2.55 to 3.28 Å (×2). The sheet bends by 0.4 Å across the cell."}]}, {"charge": 1, "method": "HSE06", "net_spin_μB": 1, "structure": "One C lies 1.11 Å from the sheet's middle plane, bridging two atoms, with 2 S at 1.71 and 1.76 Å and 2 Hf at 2.20 and 2.35 Å. Of the host's atoms, these have drawn apart: Hf–S from 2.55 to 3.62 Å and Hf–S from 2.55 to 3.64 Å. The sheet bends by 0.3 Å across the cell.", "largest_moments_μB": ["C 0.28", "S 0.20", "Hf 0.12", "S 0.11", "Hf 0.08"], "Bader_charges_e": ["C -0.92"], "one_electron_levels_in_the_gap_eV": {"HSE06": ["0.42: up, filled, 59% on S, 22% on C, 20% on Hf", "1.69: down, empty, 45% on S, 33% on Hf, 22% on C"], "r²SCAN+rVV10 with spin–orbit coupling": ["0.33: filled", "1.06: empty"]}, "charge_correction_eV": 0.48, "nearest_atoms": ["C 0.00 0.00 -1.00", "S -0.73 1.21 -1.95", "S 0.87 -1.46 -1.44", "Hf 1.39 -0.01 0.71", "Hf -2.13 0.02 0.00", "S -0.59 -1.16 1.77", "S -2.32 -2.14 -1.37", "S 3.11 0.95 -1.03", "Hf -0.55 -3.14 0.14", "Hf -0.47 3.25 -0.08", "S 1.24 2.26 1.59", "S -2.20 2.13 1.37"], "next_states_found": [{"higher_by_eV": {"HSE06": 0.37}, "net_spin_μB": 1, "structure": "One C lies 0.23 Å from the sheet's middle plane, bridging two atoms, with 2 S at 1.76 and 1.78 Å and 3 Hf at 2.24 and 2.30 (×2) Å."}, {"higher_by_eV": {"HSE06": 0.68}, "net_spin_μB": 1, "structure": "One Hf lies 1.09 Å along the normal and 0.21 Å sideways from a site of Hf, with 1 C at 2.12 Å, 6 S at 2.44 (×2), 2.46, 2.68 and 3.22 (×2) Å and 6 Hf at 3.69 (×2), 3.88 (×2) and 4.03 (×2) Å. One C lies 0.99 Å along the normal and 0.15 Å sideways from a site of Hf, with 3 S at 1.82 (×2) and 1.85 Å and 1 Hf at 2.12 Å. Around a taken site of Hf, S–S has closed from 3.65 to 3.07 Å (×2) and S–S has closed from 3.65 to 3.15 Å. The sheet bends by 0.3 Å across the cell."}]}, {"charge": 0, "method": "HSE06", "net_spin_μB": 0, "structure": "One C lies 0.31 Å from the sheet's middle plane, bridging two atoms, with 2 S at 1.81 and 1.83 Å and 3 Hf at 2.17 (×2) and 2.25 Å. The sheet bends by 0.1 Å across the cell.", "Bader_charges_e": ["C -1.07"], "one_electron_levels_in_the_gap_eV": {"HSE06": ["0.19: filled, 73% on S, 15% on Hf, 13% on C"], "r²SCAN+rVV10 with spin–orbit coupling": ["0.12 (×2): filled"]}, "nearest_atoms": ["C 0.00 0.00 0.38", "S 0.00 -1.53 1.35", "S 0.00 0.28 -1.43", "Hf 2.09 -0.51 0.10", "Hf -2.09 -0.51 0.09", "Hf 0.00 2.25 0.35", "S 2.12 1.56 1.64", "S -2.12 1.56 1.63", "S 1.89 -2.61 -1.41", "S -1.89 -2.61 -1.41", "Hf 0.00 -3.77 -0.19"], "next_states_found": [{"higher_by_eV": {"HSE06": 0.22}, "net_spin_μB": 0, "structure": "One C lies 0.99 Å from the sheet's middle plane, bridging two atoms, with 2 S at 1.76 and 1.82 Å and 2 Hf at 2.16 and 2.21 Å. Of the host's atoms, these have drawn apart: Hf–S from 2.55 to 3.49 Å and Hf–S from 2.55 to 3.64 Å. The sheet bends by 0.3 Å across the cell."}]}, {"charge": -1, "method": "HSE06", "net_spin_μB": 1, "structure": "One C lies 0.92 Å from the sheet's middle plane, with 1 S at 1.75 Å and 3 Hf at 2.14 (×2) and 2.34 Å. The sheet bends by 0.2 Å across the cell.", "largest_moments_μB": ["C 0.36", "S 0.16", "S 0.15", "Hf 0.09", "Hf 0.09"], "Bader_charges_e": ["C -1.07"], "one_electron_levels_in_the_gap_eV": {"HSE06": ["0.19: up, filled, 59% on S, 22% on Hf, 20% on C", "0.82: up, filled, 50% on S, 30% on C, 20% on Hf", "0.34: down, filled, 54% on S, 24% on Hf, 22% on C"], "r²SCAN+rVV10 with spin–orbit coupling": ["0.16: filled", "0.29: filled", "0.71: filled", "1.53: empty"]}, "charge_correction_eV": 0.45, "nearest_atoms": ["C 0.00 0.00 -1.04", "S 0.00 1.61 -1.72", "Hf 1.87 0.46 -0.11", "Hf -1.87 0.46 -0.11", "Hf 0.00 -2.27 -0.48", "S 0.00 -0.62 1.44", "S 2.17 -1.68 -1.67", "S -2.17 -1.68 -1.66", "Hf 0.00 3.69 0.04"]}], "lowest_neutral_shapes_of_the_search": [{"method": "r²SCAN+rVV10, roughly, in the small cell", "above_the_lowest_eV": 0.0, "net_spin_μB": 0, "structure": "One C lies 0.28 Å from the sheet's middle plane, bridging two atoms, with 2 S at 1.82 and 1.84 Å and 3 Hf at 2.17 (×2) and 2.25 Å."}, {"method": "r²SCAN+rVV10, roughly, in the small cell", "above_the_lowest_eV": 0.27, "net_spin_μB": 0, "structure": "One C lies 1.03 Å from the sheet's middle plane, bridging two atoms, with 2 S at 1.77 and 1.81 Å and 2 Hf at 2.17 and 2.19 Å. Of the host's atoms, these have drawn apart: Hf–S from 2.54 to 3.37 Å and Hf–S from 2.54 to 3.56 Å. The sheet bends by 0.2 Å across the cell."}, {"method": "r²SCAN+rVV10, roughly, in the small cell", "above_the_lowest_eV": 0.34, "net_spin_μB": 0, "structure": "One C lies 1.27 Å from the sheet's middle plane, bridging two atoms, with 2 S at 1.77 and 1.79 Å and 2 Hf at 2.13 and 2.19 Å. Of the host's atoms, these have drawn apart: Hf–S from 2.54 to 3.49 Å."}, {"method": "r²SCAN+rVV10, roughly, in the small cell", "above_the_lowest_eV": 0.4, "net_spin_μB": 0, "structure": "One C lies 0.99 Å from the sheet's middle plane, bridging two atoms, with 2 S at 1.81 Å and 3 Hf at 2.11, 2.38 and 2.46 Å. Of the host's atoms, these have drawn together: Hf–Hf from 3.63 to 3.20 Å."}], "the_same_neutral_atoms_as_another_defect": {"lower_by_eV": {"HSE06": 0.19, "r²SCAN+rVV10": 0.38}, "method": "HSE06", "net_spin_μB": 0, "structure": "One S lies 1.02 Å outwards and 0.66 Å sideways from a site of S, with 1 C at 1.62 Å and 1 Hf at 2.62 Å. From it, that site's other neighbours are 2 Hf at 3.45 and 3.66 Å. One C lies 0.35 Å inwards and 0.18 Å sideways from a site of S, with 1 S at 1.62 Å and 3 Hf at 2.27, 2.36 and 2.38 Å."}, "run_times": ["r²SCAN+rVV10 single point in our DFT code (36 atoms): 14 s on 4 vCPUs (AMD EPYC).", "r²SCAN+rVV10 rough relaxations of the search, up to eight in turn, in our DFT code, 16 runs (37 atoms): 59 to 1,611 s each on 4 vCPUs (AMD EPYC, Intel Xeon).", "relaxations with a learned potential, and not DFT (37 atoms): 10 s on one shared H100.", "relaxations with the learned potential PET-MAD, and not DFT (37 atoms): 74 s on 16 vCPUs (AMD EPYC).", "r²SCAN+rVV10 single point in our DFT code, 7 runs (108 to 109 atoms): 37 to 120 s each on 16 vCPUs (AMD EPYC, Intel Xeon).", "r²SCAN+rVV10 relaxation in our DFT code, 14 runs (109 atoms): 73 to 539 s each on 16 vCPUs (AMD EPYC, Intel Xeon).", "HSE06 single point in our DFT code (108 atoms): 17 s on one H200.", "HSE06 relaxation in our DFT code, 11 runs (109 atoms): 13 to 25 s each on one H200.", "HSE06 relaxation in our DFT code, 2 runs (109 atoms): 20 s each on one H100.", "HSE06 relaxation in our DFT code, 4 runs (109 atoms): 652 to 1,844 s each on 16 vCPUs (AMD EPYC, Intel Xeon).", "r²SCAN+rVV10 search for a lower electronic state in our DFT code, 7 runs (109 atoms): 188 to 1,200 s each on 16 vCPUs (AMD EPYC, Intel Xeon).", "HSE06 search for a lower electronic state in our DFT code, 5 runs (109 atoms): 32 to 99 s each on one H200.", "HSE06 search for a lower electronic state in our DFT code, 2 runs (109 atoms): 1,380 to 1,669 s each on 16 vCPUs (AMD EPYC).", "screened hybrid single point in our DFT code (108 atoms): 38 s on one H200.", "screened hybrid single point with a search for a lower electronic state in our DFT code, 4 runs (109 atoms): 42 to 97 s each on one H200.", "rev-vdW-DF2 single point in our DFT code (108 atoms): 30 s on 16 vCPUs (AMD EPYC).", "rev-vdW-DF2 relaxation with a search for a lower electronic state in our DFT code, 5 runs (109 atoms): 57 to 272 s each on 16 vCPUs (AMD EPYC, Intel Xeon).", "r²SCAN+rVV10 spin–orbit single point in our DFT code (108 atoms): 22 s on one H100.", "r²SCAN+rVV10 spin–orbit single point with a search for a lower electronic state in our DFT code, 3 runs (109 atoms): 18 to 33 s each on one H200.", "r²SCAN+rVV10 single point in our DFT code (192 atoms): 13 s on one H200.", "r²SCAN+rVV10 relaxation in our DFT code, 4 runs (193 atoms): 15 to 25 s each on one H200.", "r²SCAN+rVV10 spin–orbit single point with a search for a lower electronic state in our DFT code (109 atoms): 38 s on one H100.", "screened hybrid single point with a search for a lower electronic state in our DFT code (109 atoms): 1,686 s on 32 vCPUs (Intel Xeon).", "r²SCAN+rVV10 spin–orbit single point with a search for a lower electronic state in our DFT code (109 atoms): 270 s on 32 vCPUs (AMD EPYC).", "r²SCAN+rVV10 relaxation in our DFT code (193 atoms): 708 s on 32 vCPUs (Intel Xeon)."]}